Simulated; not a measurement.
{"formula": "C11H6ClN4O3Re", "space_group": "P-1", "property": "relaxed structure and formation energy", "method": {"name": "r²SCAN+rVV10", "program": "dft", "known_error": "On molecular and organic crystals with hydrogen in our tests, none with a Hubbard U, it put 14 formation energies 0.1 eV per atom below their measured enthalpies, and made volumes 5% too small, on average. Its competing phases and elements may have used any of our builds. Put on one zero, their energies agreed within 0.13 meV per atom in nine of ten, but about one magnetic run in fifty ended in another state."}, "notes": ["The values with spin–orbit coupling rest on a further run, with no atom moved. All the others leave it out.", "The hull is built from a list of measured and predicted phases of these elements, in the same method. Most of those were relaxed by a learned potential and then loosely by DFT, which in a few left the potential's cell as it was.", "In our tests the cohesive energies of 22 transition metals missed by 0.4 eV per atom on average, and a compound carries its elements' errors in proportion.", "The formation energy leaves out zero-point energy, which matters with so much hydrogen.", "The cohesive energy is relative to free atoms, and not to free molecules.", "An organic compound can lie far above the hull and still keep, since its bonds change only over high barriers.", "The groups are judged by their atoms' distances, and leave out bonds to metals.", "A label such as C1 counts that element's sites, in the structure's order.", "The formation energy is relative to hcp Re, graphite, O₂ molecules, N₂ molecules, H₂ molecules and Cl₂ molecules.", "Our list of phases has no other structure of this formula, so none was compared."], "caution": "Some of these results are doubtful; see the notes after them.", "values": {"formation_energy_eV_per_atom": -0.24, "energy_above_hull_meV_per_atom": 254, "cohesive_energy_eV_per_atom": 5.47, "band_gap_eV": 1.55, "gap_is_direct": false, "least_direct_gap_eV": 1.59, "density_g_per_cm3": 2.56, "volume_Å3_per_atom": 11.58, "magnetic_order": "none", "formation_energy_with_spin_orbit_eV_per_atom": -0.236, "band_gap_with_spin_orbit_eV": 1.46, "least_direct_gap_with_spin_orbit_eV": 1.51, "covalent_groups_of_non_metals_per_formula_unit": {"C8H6N4": 1, "CO": 3}, "dimensions_of_bonding": 0, "is_polar": false, "nearest_neighbours_Å": {"C–H": 1.08, "C–O": 1.15, "C–N": 1.33, "Re–C": 1.9, "Re–Cl": 2.5}, "neighbours": {"Re": "3 C (1 at 1.90, 1 at 1.92 and 1 at 1.93 Å), 2 N at 2.14 and 2.16 Å and 1 Cl at 2.50 Å [ReC₃N₂Cl octahedron, angles 75 to 97°]", "C1, C5, C6, C8, C10 and C11": "1 H at 1.08 to 1.09 Å, 1 N at 1.33 to 1.34 Å and 1 C at 1.38 to 1.40 Å (N–C–C 121 to 123°)", "C2, C4 and C9": "1 O at 1.15 to 1.16 Å and 1 Re at 1.90 to 1.93 Å (O–C–Re 175 to 177°)", "C3 and C7": "1 N at 1.35 Å and 2 C at 1.39 to 1.45 Å", "O1, O2 and O3": "1 C at 1.15 to 1.16 Å", "N1 and N4": "2 C at 1.34 to 1.35 Å (117 to 118° apart) and 1 Re at 2.14 to 2.16 Å", "N2 and N3": "2 C at 1.33 to 1.34 Å (116 to 117° apart)", "H1, H2, H3, H4, H5 and H6": "1 C at 1.08 to 1.09 Å", "Cl": "1 Re at 2.50 Å"}, "lowest_mixture_of_other_formulas": [{"formula": "C", "share_of_atoms": 0.409}, {"formula": "NH4Cl", "space_group": "P-43m", "share_of_atoms": 0.231, "formation_energy_eV_per_atom": -0.706, "structure_is_from": "the Materials Project"}, {"formula": "ReO2", "space_group": "Pbcn", "share_of_atoms": 0.115, "formation_energy_eV_per_atom": -1.69, "structure_is_from": "the Materials Project"}, {"formula": "N2", "space_group": "P4_2/mnm", "share_of_atoms": 0.096, "formation_energy_eV_per_atom": -0.047, "structure_is_from": "the Materials Project"}, {"formula": "NH4HCO3", "space_group": "Pccn", "share_of_atoms": 0.096, "formation_energy_eV_per_atom": -0.965, "structure_is_from": "the Materials Project"}, {"formula": "NH4CH2O2N", "space_group": "Ibam", "share_of_atoms": 0.053, "formation_energy_eV_per_atom": -0.731, "structure_is_from": "the Materials Project"}], "energy_above_that_mixture_meV_per_atom": 254}, "structure": {"cell": {"a": 6.456, "b": 6.5, "c": 14.997, "alpha": 101.08, "beta": 93.79, "gamma": 101.24}, "sites": [["Re", "2i", 0.1708, 0.226, 0.3296], ["C", "2i", 0.0234, 0.7552, 0.9508], ["C", "2i", 0.0484, 0.9355, 0.6156], ["C", "2i", 0.084, 0.2755, 0.1361], ["C", "2i", 0.0908, 0.4798, 0.3894], ["C", "2i", 0.2225, 0.8976, 0.8166], ["C", "2i", 0.2947, 0.4032, 0.7832], ["C", "2i", 0.3043, 0.3855, 0.1623], ["C", "2i", 0.3246, 0.9268, 0.9037], ["C", "2i", 0.3764, 0.2456, 0.4317], ["C", "2i", 0.4191, 0.4952, 0.7232], ["C", "2i", 0.4316, 0.4826, 0.1043], ["O", "2i", 0.0342, 0.6303, 0.4246], ["O", "2i", 0.1902, 0.0289, 0.587], ["O", "2i", 0.5055, 0.2622, 0.4908], ["N", "2i", 0.0181, 0.7983, 0.7966], ["N", "2i", 0.2257, 0.8563, 0.9711], ["N", "2i", 0.3678, 0.4157, 0.87], ["N", "2i", 0.3817, 0.3948, 0.2494], ["H", "2i", 0.0571, 0.2994, -0.0061], ["H", "2i", 0.1313, 0.3191, 0.7609], ["H", "2i", 0.306, 0.9556, 0.7631], ["H", "2i", 0.3589, 0.4814, 0.6527], ["H", "2i", 0.3673, 0.4762, 0.0349], ["H", "2i", 0.4899, 1.0101, 0.9189], ["Cl", "2i", 0.2671, 0.897, 0.2417]], "relaxed_in": "r²SCAN+rVV10", "before_relaxation": {"source": "a measured one from the Crystallography Open Database", "space_group": "P-1", "cell": {"a": 6.499, "b": 6.596, "c": 15.27, "alpha": 101.79, "beta": 92.94, "gamma": 102.2}, "sites": [["Re", "2i", 0.1675, 0.2255, 0.3261], ["C", "2i", 0.0267, 0.757, 0.9481], ["C", "2i", 0.049, 0.9364, 0.6181], ["C", "2i", 0.0796, 0.2737, 0.1365], ["C", "2i", 0.09, 0.4769, 0.3873], ["C", "2i", 0.2269, 0.8991, 0.8166], ["C", "2i", 0.2981, 0.404, 0.7867], ["C", "2i", 0.302, 0.3856, 0.1616], ["C", "2i", 0.3275, 0.9279, 0.9016], ["C", "2i", 0.3709, 0.2459, 0.4264], ["C", "2i", 0.4217, 0.4946, 0.7274], ["C", "2i", 0.4284, 0.481, 0.1044], ["O", "2i", 0.0375, 0.6252, 0.4233], ["O", "2i", 0.1845, 0.0307, 0.5872], ["O", "2i", 0.4946, 0.2597, 0.4847], ["N", "2i", 0.0218, 0.7999, 0.7972], ["N", "2i", 0.2302, 0.8588, 0.9682], ["N", "2i", 0.3701, 0.4168, 0.8715], ["N", "2i", 0.3784, 0.3951, 0.2467], ["H", "2i", 0.0464, 0.2954, 0.0075], ["H", "2i", 0.1594, 0.3313, 0.7667], ["H", "2i", 0.3022, 0.9492, 0.7722], ["H", "2i", 0.3653, 0.4788, 0.6685], ["H", "2i", 0.3703, 0.4736, 0.0466], ["H", "2i", 0.4693, 0.9986, 0.9128], ["Cl", "2i", 0.2604, 0.9021, 0.2373]]}}, "measured": ["Measured at an unlisted temperature: a = 6.499 Å, b = 6.596 Å, c = 15.270 Å, α = 101.79°, β = 92.94° and γ = 102.20° (Kirgan et al., Inorganic chemistry, 2007; COD 4339273). The relaxed volume is 3.4% smaller. In the measured cell, the relaxed fractional coordinates put every atom but H within 0.11 Å of its measured place, and every H within 0.25 Å. A measured place of H is often rough, above all where it was found with X-rays, which hardly see H and put it too near the atom that it is bonded to."], "notes_on_the_results": {"notes": ["DFT reaches this structure both by itself and after a learned potential has taken the relaxation's first steps. No distortion of lower symmetry was looked for, except any that an order of spins or orbitals brings, so the crystal may be unstable against one.", "The strongest bonds, judged by their lengths, form separate ReC₁₁O₃N₄H₆Cl groups, and the shortest contact between those is H–H at 2.07 Å. Between atoms other than H it is O–O at 2.90 Å.", "No moments survive from a start with parallel spins.", "The band gap is indirect, from the zone-boundary point k = (0.5, 0, −0.5) to the zone-boundary point k = (0.5, −0.5, 0). The least direct gap lies at the zone-boundary point k = (0.5, −0.5, 0). Here k is in the reciprocal axes of the conventional cell.", "In our tests on crystals of molecules, so narrow a gap in r²SCAN+rVV10 was typically 25 to 40% narrower than HSE06's."]}, "run_times": {"relaxation_and_ground_state": ["The learned potential PET-MAD, first guess at the structure, which DFT may not use (52 atoms): 30 s on 4 vCPUs (AMD EPYC).", "r²SCAN+rVV10 single point, 3 runs (52 atoms): from 12 s (12 k-points) to 30 s (18 k-points, spin-polarised) on 16 vCPUs (Intel Xeon), summing to 64 s.", "r²SCAN+rVV10 relaxation, 4 runs (52 atoms): from 15 s (18 k-points, 2 steps) to 46 s (72 k-points, 2 steps) on 16 vCPUs, summing to 1.7 min.", "r²SCAN+rVV10 single point with band energies, 3 runs (52 atoms, 18 k-points): from 15 s (bands at 67 k-points) to 40 s (bands at 79 k-points) on 16 vCPUs, summing to 74 s.", "r²SCAN+rVV10+SOC single point with band energies (52 atoms, 12 k-points, bands at 14 k-points): 25 s on 16 vCPUs (AMD EPYC).", "Together these used 73 vCPU-minutes."]}}